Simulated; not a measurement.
{"formula": "MoCo3Al2", "space_group": "P4/mmm", "property": "plasma frequency and Fermi velocity", "method": {"name": "r²SCAN", "program": "The DFT code and BoltzTraP2 26.3.1", "known_error": "In our tests on 28 metals, its plasma frequencies missed the measured ones by 13% in the median and were mostly too high, most of all in the magnets Fe and FeSn, at 1.7 and 2.6 times the measured."}, "notes": ["BoltzTraP2 interpolated the bands from 335 irreducible k-points. The sums over the Fermi surface are at 300 K, without spin–orbit coupling. The plasma frequency is Drude's, unscreened. All electrons are taken to have one mean free path λ, which isn't calculated. Correlations that make electrons heavier are left out.", "These are the figures of the magnetic order that is given, and can change much with that order.", "The remaining notes are on the crystal's structure and ground state.", "r²SCAN puts the magnetic metals Cr, Fe and Co too low in energy beside many of their compounds, so one that has been made can seem unstable, most of all where that element is among its competing phases.", "r²SCAN can give a metal moments that are too large, or that the real one lacks, and can choose the wrong order."], "values": {"plasma_frequency_eV": 4.04, "rms_fermi_velocity_1e5_m_per_s": 4.71, "resistivity_times_mean_free_path_1e-16_ohm_m2": 15.3, "lowest_plasma_frequency_eV": 3.12, "highest_plasma_frequency_eV": 4.43, "resistivity_times_mean_free_path_along_best_axis_1e-16_ohm_m2": 13.1, "resistivity_times_mean_free_path_along_worst_axis_1e-16_ohm_m2": 23.0}, "structure": {"cell": {"a": 2.78, "c": 9.361}, "sites": [["Mo", "1a", 0, 0, 0], ["Co", "1d", 0.5, 0.5, 0.5], ["Co", "2h", 0.5, 0.5, 0.1833], ["Al", "2g", 0, 0, 0.3452]], "relaxed_in": "r²SCAN", "starting_structure": "a calculated one from the Alexandria database"}, "ground_state": {"method": "r²SCAN", "program": "dft", "energy_above_hull_meV_per_atom": 43, "magnetic_order": "antiferromagnetic"}, "notes_on_the_results": {"notes": ["The plasma frequency is 4.43 eV in the ab plane and 3.12 along c, with a root mean square of 4.04. On their own k-mesh, these sums have 0.34 states per eV and atom at the Fermi level.", "The resistivity times λ is 13.1 × 10⁻¹⁶ Ω m² in the ab plane and 23.0 along c, with a harmonic mean of 15.3."]}, "run_times": {"this_property": ["r²SCAN single point with band energies, 5 runs (12 atoms, 784 k-points, spin-polarised): from 19 s (bands at 157 k-points) to 37 s (bands at 320 k-points) on 16 vCPUs (AMD EPYC), summing to 2.4 min.", "BoltzTraP2, band interpolation and Boltzmann transport, 3 runs (12 atoms, 18 bands): from 6 s (335 irreducible k-points) to 8 s (157 irreducible k-points) on 4 vCPUs (AMD EPYC), summing to 21 s.", "Together these used 39 vCPU-minutes."]}}